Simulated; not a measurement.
{"formula": "Al5P3Se3", "space_group": "Pmm2", "property": "Seebeck coefficient against doping and temperature", "of": {"carriers": "holes"}, "method": {"name": "Boltzmann equation at a constant relaxation time, on r²SCAN's bands with spin–orbit coupling", "program": "The DFT code and BoltzTraP2 26.3.1", "known_error": "In our only tests with gaps over 1 eV in r²SCAN, on three oxides and TiCoSb, whose gaps reach 2.2 eV, it fell short of all 14 measured coefficients, typically by a third. Our checks add no k-points between the lines that a note describes, so a value can occasionally be off by several times what they show, above all where many bands cross near an edge, as in a supercell."}, "notes": ["Each mass is that of one parabolic band with as many holes and the same conductivity or Seebeck coefficient.", "While one sign of carrier conducts, the coefficient depends on how the relaxation time changes with energy, and not on its length. The second set of values has scattering in proportion to the density of states, which in doped crystals missed measurements by more, nearly always falling short, and sometimes had the wrong sign.", "The highest power factor is sought among the dopings of 10¹⁷ to 10²¹ per cm³ that give the coefficient the carriers' own sign, and leave the Fermi level within 0.5 eV of the gap.", "Doping only moves the Fermi level in the static crystal's bands, which is crude at 10²¹ per cm³. Phonon drag and polarons are left out, and whether the crystal can be so doped or so heated isn't calculated.", "The remaining notes are on the crystal's structure and ground state.", "The gap in r²SCAN is typically 20 to 30% too narrow, by our tests."], "caution": "Some of these results are doubtful; see the notes after them.", "structure": {"cell": {"a": 3.866, "b": 11.598, "c": 5.53}, "sites": [["Al", "1a", 0, 0, 0], ["Al", "2g", 0, 0.3379, 0.0051], ["Al", "2h", 0.5, 0.1642, 0.4965], ["P", "1c", 0.5, 0, 0.7499], ["P", "2g", 0, 0.1679, 0.2482], ["Se", "1b", 0, 0.5, 0.2512], ["Se", "2h", 0.5, 0.3387, 0.7344]], "relaxed_in": "r²SCAN", "starting_structure": "a calculated one, made by putting other elements into a structure from the Materials Project or the Crystallography Open Database and relaxing it with the learned potential PET-OMat"}, "values": {"net_doping_per_cm3": [1e+18, 1e+19, 1e+20, 1e+21], "seebeck_coefficient_microvolt_per_K": {"300 K": [559, 360, 166, 33], "600 K": [627, 429, 233, 58], "900 K": [655, 466, 268, 76]}, "seebeck_coefficient_with_scattering_by_density_of_states_microvolt_per_K": {"300 K": [543, 344, 148, 51], "600 K": [608, 410, 215, 76], "900 K": [626, 457, 262, 94]}, "seebeck_coefficient_by_axis_microvolt_per_K": {"a": {"300 K": [561, 362, 168, 36], "600 K": [631, 433, 237, 61], "900 K": [664, 470, 272, 79]}, "b": {"300 K": [475, 278, 90, 31], "600 K": [562, 365, 178, 78], "900 K": [-681, 380, 244, 115]}, "c": {"300 K": [543, 345, 147, -45], "600 K": [587, 388, 187, -40], "900 K": [564, 408, 206, -25]}}, "conductivity_over_relaxation_time_1e18_per_ohm_m_s": {"300 K": [0.03, 0.29, 2.9, 22], "600 K": [0.027, 0.27, 2.6, 21], "900 K": [0.025, 0.25, 2.4, 20]}, "conductivity_over_relaxation_time_by_axis_1e18_per_ohm_m_s": {"a": {"300 K": [0.079, 0.79, 7.7, 64], "600 K": [0.073, 0.73, 7.2, 62], "900 K": [0.069, 0.69, 6.8, 59]}, "b": {"300 K": [8.6e-05, 0.00081, 0.0052, 0.019], "600 K": [4.2e-05, 0.00041, 0.0034, 0.019], "900 K": [0.00013, 0.00031, 0.0027, 0.021]}, "c": {"300 K": [0.0094, 0.093, 0.87, 2.1], "600 K": [0.0069, 0.068, 0.63, 1.9], "900 K": [0.0051, 0.05, 0.46, 1.6]}}, "undoped_seebeck_coefficient_microvolt_per_K": {"600 K": -459, "900 K": -340}, "undoped_seebeck_coefficient_with_scattering_by_density_of_states_microvolt_per_K": {"600 K": -924, "900 K": -590}, "undoped_seebeck_coefficient_by_axis_microvolt_per_K": {"a": {"600 K": 108, "900 K": 16}, "b": {"600 K": -1166, "900 K": -828}, "c": {"600 K": -959, "900 K": -729}}, "undoped_conductivity_over_relaxation_time_1e18_per_ohm_m_s": {"600 K": 3.9e-05, "900 K": 0.0038}, "undoped_conductivity_over_relaxation_time_by_axis_1e18_per_ohm_m_s": {"a": {"600 K": 6e-05, "900 K": 0.0063}, "b": {"600 K": 2.5e-05, "900 K": 0.0021}, "c": {"600 K": 3.3e-05, "900 K": 0.003}}, "undoped_carriers_of_each_sign_per_cm3": {"600 K": 430000000000000.0, "900 K": 4.5e+16}, "fermi_level_below_the_valence_band_top_eV": {"300 K": [-0.11, -0.05, 0.02, 0.21], "600 K": [-0.27, -0.15, -0.02, 0.21], "900 K": [-0.44, -0.26, -0.08, 0.21]}, "conductivity_mass_in_electron_masses": {"300 K": [0.95, 0.96, 0.98, 1.3], "600 K": [1.1, 1.1, 1.1, 1.3], "900 K": [1.1, 1.1, 1.2, 1.4]}, "seebeck_mass_in_electron_masses": {"300 K": [1.7, 1.6, 1.5, 1.1], "600 K": [1.4, 1.4, 1.4, 0.98], "900 K": [1.2, 1.2, 1.2, 0.88]}, "highest_power_factor_over_relaxation_time_1e10_W_per_m_K2_s": {"300 K": 7.9, "600 K": 16, "900 K": 21}, "doping_at_that_power_factor_per_cm3": {"300 K": 1e+20, "600 K": 2e+20, "900 K": 3e+20}, "seebeck_coefficient_at_that_power_factor_microvolt_per_K": {"300 K": 163, "600 K": 167, "900 K": 177}, "gap_of_these_bands_eV": 1.24}, "ground_state": {"method": "r²SCAN", "program": "dft", "energy_above_hull_meV_per_atom": 5, "magnetic_order": "none"}, "notes_on_the_results": {"notes": ["The bands have a gap of 1.24 eV, against a gap of 1.24 eV without spin–orbit coupling.", "Within 0.3 eV of their top, the valence bands have maxima at Γ (one valley).", "The sums count the calculated bands' states within 1.2 eV of the band edges, with BoltzTraP2's limit on the Fermi function's argument (fd._FD_XMAX) set to 60. For the second set, our script finds the mean squared velocity at each energy in bins of 0.005 meV, on up to eight randomly shifted k-meshes.", "BoltzTraP2 interpolated the bands from 806 k-points that symmetry leaves distinct, and misses further points near the edges by about 1 meV. The crystal's lattice planes lie up to 11.6 Å apart, so each k-point near a band edge was put on a line of 16 across the zone, at right angles to those planes. As a check, the sums were repeated with lines of half as many, and with a Fourier series that is smoother from one line to the next, each time with other random shifts. That changes the given tables of Seebeck coefficients and conductivities by 4% or less, with a coefficient's size taken as at least 86 μV/K and at most 500.", "At 900 K and light doping, the undoped crystal's own electrons and holes shrink the second set's values. Those values then hang on the gap.", "The undoped values hang on the gap, and the coefficient above all on the assumption that electrons and holes have the same relaxation time. At 600 and 900 K they hold only for a perfect crystal, since a real one's defects can outnumber so few carriers. At 300 K so few carriers cross the gap that they aren't given.", "The values without an axis are for grains of all orientations side by side. It can conduct under 5% as well along b and along c as it does at best, so the coefficient there is of little use, and a few carriers of the other sign can set it."]}, "run_times": {"this_property": ["r²SCAN+SOC single point with band energies, 3 runs (11 atoms, 32 k-points): from 15 s (bands at 42 k-points) to 41 s (bands at 155 k-points) on 16 vCPUs (AMD EPYC), summing to 82 s.", "r²SCAN+SOC single point with band energies, 3 runs (11 atoms, 32 k-points): from 65 s (bands at 181 k-points) to 4.2 min (bands at 180 k-points) on 16 vCPUs (Intel Xeon), summing to 6.5 min.", "BoltzTraP2, band interpolation and Boltzmann transport, 3 runs (11 atoms, 16 bands): from 12 s (432 irreducible k-points) to 24 s (806 irreducible k-points) on 4 vCPUs (AMD EPYC), summing to 55 s.", "BoltzTraP2, band interpolation and search for valleys (11 atoms, 16 bands, 270 irreducible k-points): 2 s on 4 vCPUs (AMD EPYC).", "Together these used 2.2 vCPU-hours."]}}